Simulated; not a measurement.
{"material": "amorphous P₀.₉B₀.₁O₂.₄ on Ge", "family": "amorphous insulators on silicon, germanium and other cubic channels", "design": {"channel": "Ge", "host": "P", "guest": "B", "share": 0.1, "nitrogen": 0}, "what": "one cell of amorphous P₀.₉B₀.₁O₂.₄", "formula": "B3O77P29", "method": "Quenched from the melt with the learned potential PET-MAD, which also gave the vibrations, and relaxed with its cell in r²SCAN (our DFT code). The gap with vibrations is from one snapshot, so its difference from the gap at rest is noisy. A gap is at Γ. It passes over one filled level for every 20 anions, and up to as many empty ones that are spread over fewer than ten atoms. The optical permittivity is from r²SCAN in VASP.", "check_against_measurements": {"summary": "This method failed its check, against internal photoemission from one group on 12 channels and photoemission from seven groups on silicon. Between channels, a change in the insulator's conduction edge over the channel's valence edge was 0.68 eV off (root mean square), where 0.5 was allowed and predicting no change gives 0.70. A change of insulator was 0.69 eV off for electrons, against 0.64, and 0.87 for holes, against 0.92. Without silica, both were about twice as far off as predicting no change. Against internal photoemission, the conduction edges of insulators other than silica lay 0.5 eV too low on silicon, on average, and 0.5 eV too high on germanium. Barriers for holes were 0.7 eV too high on average, and Al₂O₃'s and HfO₂'s on silicon 0.9 to 2.3 eV too high. Nine of the alloy channels weren't compared, SiGe among them. The channel's gap, which the barrier for electrons subtracts, is unchecked, as are the density, the permittivity and the bonds.", "properties": {}}, "caveats": ["By our own rule, a cell is partly crystallised if its cations' strongest Bragg peak is over half a perfect crystal's. Glassy ones have 0.15 to 0.4 of it, and some lie between.", "The hybrid's gaps of these glasses can miss those of real films by about 2 eV either way. Silica's is 9.9 eV against a measured 8.9 (Afanas'ev and Stesmans, 2000)."], "quench_ps": 13.8, "partly_crystallised": false, "density_g_cm3": 1.806, "optical_permittivity_zz": 1.945, "gap_ev": {"r2scan": 5.228, "hse06": 6.37, "dielectric_dependent_pbe0": 10.014, "dielectric_dependent_pbe0_with_vibrations": 9.594}, "cations": {"B": {"anions_around": 3.667, "median_bond_angstrom": 1.454}, "P": {"anions_around": 4.034, "median_bond_angstrom": 1.577}}, "largest_force_left_ev_angstrom": 0.053, "structure_from_learned_potential": {"lattice_angstrom": [[13.199, 0.0, 0.0], [0.0, 13.199, 0.0], [0.0, 0.0, 13.199]], "sites_fractional": [["P", 0.6315, 0.7761, 0.2893], ["B", 0.6018, 0.0932, 0.4319], ["P", 0.3441, 0.5366, 0.401], ["O", 0.5469, 0.7208, 0.3522], ["P", 0.2907, 0.858, 0.2099], ["O", 0.0909, 0.0247, 0.1902], ["P", 0.975, 0.0395, 0.4223], ["O", 0.048, 0.6907, 0.296], ["O", 0.1997, 0.4316, 0.0002], ["O", 0.3954, 0.1232, 0.223], ["O", 0.9659, 0.3909, 0.0074], ["P", 0.679, 0.379, 0.7068], ["O", 0.1519, 0.7081, 0.7543], ["O", 0.7907, 0.3359, 0.7351], ["O", 0.9464, 0.2965, 0.8371], ["O", 0.8833, 0.04, 0.6718], ["O", 0.281, 0.4961, 0.48], ["O", 0.384, 0.8155, 0.2468], ["B", 0.2986, 0.435, 0.0537], ["P", 0.0168, 0.9518, 0.1299], ["P", 0.3417, 0.5411, 0.2168], ["P", 0.6192, 0.1861, 0.6158], ["O", 0.7285, 0.1349, 0.6403], ["O", 0.2922, 0.6048, 0.3096], ["O", 0.4922, 0.8481, 0.553], ["O", 0.5067, 0.2693, 0.2095], ["O", 0.2838, 0.978, 0.2114], ["P", 0.8715, 0.2572, 0.7623], ["P", 0.7786, 0.0687, 0.7266], ["O", 0.0774, 0.4317, 0.8535], ["O", 0.0083, 0.8593, 0.2072], ["O", 0.0111, 0.7027, 0.9007], ["O", 0.6125, 0.3385, 0.7985], ["O", 0.4523, 0.5561, 0.165], ["O", 0.8811, 0.0445, 0.3485], ["O", 0.3256, 0.0473, 0.3911], ["O", 0.3082, 0.2757, 0.8682], ["O", 0.2143, 0.1428, 0.2602], ["P", 0.6928, 0.1367, 0.1335], ["O", 0.3442, 0.3348, 0.0467], ["P", 0.7417, 0.6614, 0.2089], ["P", 0.5065, 0.1557, 0.2413], ["O", 0.924, 0.9945, 0.0929], ["O", 0.6997, 0.0615, 0.3925], ["O", 0.3865, 0.1556, 0.9997], ["O", 0.4554, 0.6861, 0.0072], ["P", 0.3058, 0.0689, 0.286], ["P", 0.9681, 0.1143, 0.6283], ["O", 0.4284, 0.3824, 0.7665], ["O", 0.6127, 0.1767, 0.5009], ["O", 0.5897, 0.5363, 0.3674], ["O", 0.3916, 0.4692, 0.3131], ["P", 0.604, 0.3371, 0.1728], ["O", 0.6358, 0.719, 0.1808], ["O", 0.9451, 0.1185, 0.5094], ["O", 0.544, 0.0109, 0.4704], ["O", 0.7168, 0.1141, 0.0299], ["O", 0.6817, 0.9174, 0.5668], ["O", 0.9242, 0.2252, 0.6601], ["O", 0.2839, 0.454, 0.1628], ["O", 0.188, 0.8236, 0.2634], ["O", 0.6775, 0.4846, 0.6818], ["P", 0.0938, 0.1296, 0.2514], ["O", 0.0416, 0.214, 0.2067], ["O", 0.1129, 0.7346, 0.1142], ["P", 0.5758, 0.9175, 0.5355], ["P", 0.7837, 0.1175, 0.3349], ["P", 0.1106, 0.6917, 0.8545], ["O", 0.6481, 0.304, 0.6192], ["O", 0.7615, 0.0889, 0.2175], ["O", 0.6291, 0.3955, 0.2714], ["O", 0.7108, 0.5477, 0.2293], ["O", 0.8916, 0.4839, 0.8439], ["O", 0.0707, 0.0943, 0.6582], ["P", 0.3121, 0.3509, 0.7739], ["P", 0.164, 0.8123, 0.0403], ["P", 0.4015, 0.6074, 0.0607], ["O", 0.2659, 0.3153, 0.6821], ["O", 0.5379, 0.1414, 0.3479], ["O", 0.6259, 0.8855, 0.2923], ["O", 0.7252, 0.9894, 0.7777], ["O", 0.3624, 0.5115, 0.0036], ["O", 0.8028, 0.2238, 0.3544], ["O", 0.1871, 0.7763, 0.937], ["O", 0.0934, 0.9086, 0.0437], ["O", 0.8193, 0.1589, 0.8026], ["O", 0.8294, 0.6743, 0.1454], ["P", 0.0848, 0.7678, 0.2295], ["P", 0.1747, 0.4767, 0.8976], ["B", 0.6422, 0.4981, 0.2888], ["O", 0.2606, 0.4531, 0.819], ["O", 0.1693, 0.592, 0.9076], ["O", 0.6053, 0.6478, 0.5244], ["O", 0.7369, 0.7188, 0.3187], ["O", 0.6896, 0.2526, 0.1679], ["O", 0.5393, 0.1526, 0.683], ["O", 0.5858, 0.3936, 0.0812], ["P", 0.9584, 0.4174, 0.9009], ["P", 0.5503, 0.6289, 0.4325], ["O", 0.0636, 0.0988, 0.3635], ["O", 0.5771, 0.1, 0.1651], ["P", 0.5161, 0.3914, 0.8512], ["O", 0.2662, 0.8436, 0.0915], ["P", 0.38, 0.2597, 0.9658], ["O", 0.5346, 0.4921, 0.8882], ["O", 0.3064, 0.6344, 0.1324], ["O", 0.0046, 0.9393, 0.4538], ["O", 0.4867, 0.3013, 0.9245], ["O", 0.4333, 0.6073, 0.4429]]}, "structure_after_r2scan": {"lattice_angstrom": [[12.564, -1.024, 1.55], [-1.024, 13.452, 0.298], [1.55, 0.298, 12.044]], "sites_fractional": [["P", 0.5259, 0.7731, 0.4053], ["B", 0.558, 0.1206, 0.4581], ["P", 0.2335, 0.4577, 0.4735], ["O", 0.4276, 0.6884, 0.4634], ["P", 0.2881, 0.8503, 0.2019], ["O", 0.1074, 0.9954, 0.1162], ["P", 0.9547, 0.0396, 0.3518], ["O", 0.9908, 0.6718, 0.283], ["O", 0.2144, 0.4094, 0.0106], ["O", 0.4004, 0.1255, 0.2181], ["O", 0.9535, 0.3424, 0.006], ["P", 0.7774, 0.4058, 0.6493], ["O", 0.2528, 0.6561, 0.7126], ["O", 0.8747, 0.3443, 0.6619], ["O", 0.9714, 0.2793, 0.8037], ["O", 0.8401, 0.0391, 0.6457], ["O", 0.1386, 0.3998, 0.5529], ["O", 0.3537, 0.8168, 0.2724], ["B", 0.3009, 0.4124, 0.0737], ["P", 0.062, 0.9114, 0.0436], ["P", 0.2952, 0.4922, 0.2687], ["P", 0.6281, 0.2284, 0.6167], ["O", 0.7131, 0.1496, 0.6133], ["O", 0.2157, 0.5355, 0.3752], ["O", 0.4391, 0.8788, 0.6608], ["O", 0.5065, 0.2907, 0.2303], ["O", 0.3013, 0.9685, 0.176], ["P", 0.9066, 0.2533, 0.7181], ["P", 0.7377, 0.086, 0.7136], ["O", 0.1272, 0.3919, 0.8458], ["O", 0.0095, 0.8243, 0.1416], ["O", 0.0939, 0.7089, 0.8769], ["O", 0.702, 0.3904, 0.7748], ["O", 0.4285, 0.5208, 0.2187], ["O", 0.8345, 0.0442, 0.34], ["O", 0.2269, 0.0388, 0.371], ["O", 0.3696, 0.2966, 0.8532], ["O", 0.227, 0.1269, 0.1783], ["P", 0.7238, 0.2074, 0.1292], ["O", 0.3482, 0.3209, 0.0602], ["P", 0.6764, 0.7196, 0.283], ["P", 0.4978, 0.1761, 0.2606], ["O", 0.9955, 0.9387, 0.9715], ["O", 0.6542, 0.0947, 0.3767], ["O", 0.4251, 0.1696, 0.9827], ["O", 0.4944, 0.6745, 0.0561], ["P", 0.2801, 0.0606, 0.2515], ["P", 0.9649, 0.0846, 0.5858], ["O", 0.5222, 0.4346, 0.7523], ["O", 0.5883, 0.2132, 0.5088], ["O", 0.5018, 0.5268, 0.4265], ["O", 0.3099, 0.4095, 0.3742], ["P", 0.6175, 0.3774, 0.1968], ["O", 0.561, 0.7556, 0.2723], ["O", 0.9658, 0.1047, 0.4557], ["O", 0.4968, 0.041, 0.536], ["O", 0.7533, 0.2123, 0.007], ["O", 0.6483, 0.9455, 0.5574], ["O", 0.9743, 0.2006, 0.619], ["O", 0.2483, 0.4125, 0.1968], ["O", 0.1583, 0.8166, 0.2451], ["O", 0.8172, 0.505, 0.5938], ["P", 0.1178, 0.112, 0.1348], ["O", 0.1198, 0.1809, 0.0411], ["O", 0.1397, 0.7066, 0.0911], ["P", 0.5289, 0.9398, 0.5763], ["P", 0.7758, 0.1405, 0.3339], ["P", 0.1923, 0.666, 0.828], ["O", 0.7112, 0.3329, 0.5809], ["O", 0.793, 0.1546, 0.1959], ["O", 0.61, 0.4266, 0.3115], ["O", 0.6598, 0.6026, 0.2767], ["O", 0.9557, 0.4641, 0.8291], ["O", 0.0464, 0.0312, 0.6114], ["P", 0.4022, 0.3822, 0.7529], ["P", 0.23, 0.7824, 0.0029], ["P", 0.4147, 0.5864, 0.1043], ["O", 0.3878, 0.3543, 0.6433], ["O", 0.4825, 0.1494, 0.384], ["O", 0.5091, 0.8752, 0.4339], ["O", 0.6518, 0.0207, 0.7947], ["O", 0.3875, 0.5007, 0.0273], ["O", 0.8242, 0.229, 0.3793], ["O", 0.2875, 0.7365, 0.9], ["O", 0.1778, 0.8766, 0.9813], ["O", 0.801, 0.1757, 0.7735], ["O", 0.779, 0.774, 0.2143], ["P", 0.064, 0.747, 0.2022], ["P", 0.212, 0.455, 0.896], ["B", 0.5884, 0.5218, 0.3383], ["O", 0.3263, 0.4626, 0.808], ["O", 0.187, 0.5622, 0.9104], ["O", 0.4719, 0.587, 0.6253], ["O", 0.6375, 0.7372, 0.4194], ["O", 0.7093, 0.3081, 0.1942], ["O", 0.5512, 0.2247, 0.7275], ["O", 0.626, 0.44, 0.0956], ["P", 0.9877, 0.3819, 0.8873], ["P", 0.4317, 0.5803, 0.5246], ["O", 0.026, 0.1177, 0.2481], ["O", 0.5995, 0.1428, 0.1808], ["P", 0.5975, 0.4379, 0.841], ["O", 0.3165, 0.8193, 0.0723], ["P", 0.4185, 0.2741, 0.9602], ["O", 0.6248, 0.5353, 0.88], ["O", 0.2951, 0.5959, 0.1817], ["O", 0.9821, 0.9398, 0.3527], ["O", 0.5364, 0.3459, 0.9289], ["O", 0.311, 0.5261, 0.5363]]}, "run_times": ["r²SCAN and HSE06 on the channel's crystal in our DFT code (8 atoms): 44 s on 16 vCPUs (Intel Xeon).", "melt, quench and vibrations of the glass with PET-MAD, 6 runs (109 atoms): 2,769 to 3,545 s each on 4 vCPUs (AMD EPYC).", "r²SCAN relaxation of the glass in our DFT code, 5 runs (109 atoms): 585 to 1,845 s each on 16 vCPUs (AMD EPYC, Intel Xeon).", "levels of the glass in our DFT code, once with HSE06 and twice with dielectric-dependent PBE0, 5 runs (109 atoms): 256 to 562 s each on 16 vCPUs (AMD EPYC, Intel Xeon).", "r²SCAN relaxation of the glass in our DFT code, with no result: 3,229 s on 16 vCPUs (Intel Xeon).", "melt and quench of the insulator on the channel with PET-MAD, 10 runs (240 atoms): 537 to 1,461 s each on 16 vCPUs (AMD EPYC, Intel Xeon).", "r²SCAN relaxation of the stack in our DFT code, 10 runs (240 atoms): 346 to 1,359 s each on 16 vCPUs (AMD EPYC, Intel Xeon)."]}